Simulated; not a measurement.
{"material": "amorphous SiO₂/largely crystalline HfO₂ with an oxide layer of 75% Y and 25% Ge", "family": "dipole layers between amorphous silica and largely crystalline hafnia", "design": {"dopant": "Y", "codopant": "Ge", "share": 25}, "added_cations_1e14_per_cm2": {"Ge": 1.81, "Y": 5.44}, "method": "Learned potentials made this structure. NEP89 quenched the two films, and PET-MAD relaxed them, and then, with every mass set to 25 u, melted the middle of the stack at 5000 K, held it at 3200 K for 4.5 ps, cooled it to 1400 K in 9 ps and then to 100 K, and relaxed it. r²SCAN at 500 eV (PAW, Γ point, dipole correction) then relaxed it for up to 12 steps, towards 0.12 eV/Å. Atoms tagged 0 stayed where the potentials put them, and those tagged 2 moved as one body. The undoped stacks' and crystalline oxides' values were calculated beforehand in the DFT code, with the same PAW files. A threshold shift is the vacuum step of a blank, which is the same stack with a layer of HfO₂, less this stack's.", "check_against_measurements": "This method missed its check: for six elements, differences between mean shifts were 0.32 V off, where 0.25 was allowed and predicting no change gives 0.44. That supports a large change's direction, and not its size. The other quantities are unchecked. No measured shift was compared for Ge. Measured with Y alone, in other stacks: −0.14 V for 0.1 nm of its oxide, and −0.22 V for 0.7 nm (Zheng et al., IEEE Transactions on Electron Devices, 2022).", "limits": "There is no silicon channel, gate metal or fixed charge, and the layer was put at the interface by hand. The potentials have no explicit long-range electrostatics. PET-MAD's energies favour large dipoles more than r²SCAN's do, so it probably exaggerates differences between layers. The slab's free faces can set its gap. The melt's height is fixed by an assumed volume for each oxide, which the added thickness mostly repeats.", "note": "This is one small glass. Its step scatters from glass to glass by 0.6 to 1.2 V, depending on the layer, so only the mean of many is a prediction. A state's shares are as the DFT code divides it among the atoms, and another division would give other shares.", "zero_of_the_shifts": "The blank only adds HfO₂ to HfO₂, which should shift nothing, yet its vacuum step lies 0.26 ± 0.05 V from that of the stack with no layer, for an unknown cause. So the zero of these shifts is unsure by about that much, and those from the blank were mostly more negative than the measured ones.", "threshold_shift_of_all_cells_V": {"mean": -0.322, "standard_error": 0.075, "cells": 128, "mean_from_the_stack_with_no_layer": -0.057}, "r2SCAN": {"vacuum_step_hafnia_less_silica_eV": -1.472, "slab_gap_eV": 4.263, "highest_filled_state_shares": {"O": 0.95, "Si": 0.01, "Hf": 0.02, "Y": 0.02, "Ge": 0.0}, "lowest_empty_state_shares": {"O": 0.4, "Si": 0.0, "Hf": 0.59, "Y": 0.01, "Ge": 0.0}, "threshold_shift_V": -0.532, "largest_force_left_eV_per_angstrom": 0.117, "dopants": {"Ge": {"effective_coordination_number": 4.41, "oxygen_bond_angstrom": 1.795, "share_of_its_oxygens_on_Si": 0.38, "share_of_its_oxygens_on_Hf": 0.5}, "Y": {"effective_coordination_number": 5.22, "oxygen_bond_angstrom": 2.257, "share_of_its_oxygens_on_Si": 0.38, "share_of_its_oxygens_on_Hf": 0.62}}, "Si_O_Si_bridges": 43, "oxygens_on_one_Si": 10, "O_O_bonds": 0}, "structure_from_the_learned_potentials": {"cell_angstrom": [10.5, 10.5, 30.0], "elements": "O O Si O Si Si Si O O O O Si O O O O O O O Si O Si O Si O Si Si O O Si O Si O O O O O Si O O Si O Si Si O O Si O O O O Si Si O O O Si O Si O O O O O O O O Si O Si Si O Hf O O Hf O Hf O O Hf O Hf O O O O O Hf Hf O O Hf O O O O Hf O O Hf O O O O O O O Hf Hf O O O O Hf O Hf O Hf Hf O O Hf Hf Hf O O Hf O O Hf O Hf O O O O Hf O Hf O O O O O O O O Y Y O O Y O O O O Y Ge Y O O Ge Y O", "tags": "011100011011011010010101011011011011110001000101111110110001100010011101221111111222212112211211212112111122122121222221122211212222211122112121111111111111111111111", "positions_angstrom": [[1.367, 3.552, 9.313], [0.09, 2.338, 11.313], [6.943, 4.829, 9.825], [7.517, 2.584, 13.197], [2.68, 0.043, 7.518], [1.785, 3.06, 7.817], [7.221, 2.867, 6.202], [5.306, 7.594, 13.086], [8.991, 9.774, 11.208], [1.906, 1.447, 7.75], [6.417, 9.451, 11.766], [3.909, 7.305, 12.284], [5.672, 4.278, 8.905], [2.71, 7.663, 13.276], [7.309, 8.758, 14.169], [3.459, 10.0, 8.864], [3.712, 3.433, 14.064], [0.466, 3.497, 6.892], [2.461, 7.602, 8.844], [2.166, 3.302, 13.625], [6.526, 1.433, 5.801], [1.091, 7.644, 13.477], [8.234, 2.994, 7.554], [7.484, 10.171, 10.809], [9.153, 5.465, 6.824], [5.292, 4.878, 12.114], [6.975, 2.648, 11.663], [6.089, 9.77, 7.035], [7.118, 1.224, 10.976], [5.992, 9.103, 13.286], [8.081, 5.749, 9.142], [0.049, 9.365, 11.154], [2.025, 3.824, 12.076], [5.876, 3.805, 6.415], [1.558, 1.794, 13.571], [0.349, 8.078, 12.075], [6.234, 5.663, 11.047], [0.897, 3.682, 10.878], [10.291, 7.312, 8.137], [7.688, 7.738, 7.612], [4.943, 3.433, 7.726], [9.535, 0.957, 13.371], [8.811, 6.591, 7.945], [9.366, 3.856, 6.672], [3.839, 0.305, 6.37], [3.788, 8.253, 10.987], [5.399, 0.698, 6.767], [10.459, 5.008, 11.074], [8.545, 6.225, 12.678], [5.737, 4.999, 13.735], [3.901, 5.701, 11.991], [9.904, 5.419, 12.559], [8.41, 1.732, 14.238], [5.242, 8.067, 8.825], [7.727, 3.644, 10.624], [9.788, 4.02, 13.425], [3.756, 8.474, 9.396], [8.5, 3.417, 5.282], [6.584, 8.789, 8.202], [7.534, 0.927, 15.304], [0.547, 6.11, 13.532], [1.533, 9.385, 7.222], [3.312, 3.668, 7.515], [7.314, 9.8, 9.251], [5.451, 3.287, 11.786], [0.505, 9.265, 9.614], [5.182, 1.82, 7.957], [0.39, 1.314, 12.546], [7.548, 8.937, 18.689], [4.891, 4.149, 14.929], [1.046, 8.33, 8.4], [0.96, 10.493, 11.855], [8.444, 9.673, 23.183], [4.946, 0.608, 24.71], [4.809, 1.582, 20.811], [1.743, 0.619, 18.706], [1.678, 7.214, 20.447], [4.804, 6.728, 17.549], [6.674, 0.741, 19.411], [5.149, 9.354, 21.026], [10.176, 3.169, 20.53], [10.192, 5.541, 22.902], [1.44, 4.422, 23.187], [3.194, 0.285, 22.899], [3.192, 5.532, 22.892], [10.144, 7.103, 18.55], [10.194, 0.29, 22.891], [5.805, 3.115, 15.662], [8.818, 5.924, 17.489], [6.694, 7.008, 24.284], [1.442, 0.607, 24.712], [3.327, 4.372, 18.885], [4.762, 0.042, 19.266], [1.439, 3.049, 24.662], [1.418, 2.124, 20.195], [8.397, 4.928, 15.652], [4.939, 3.05, 24.665], [6.678, 5.202, 20.123], [3.192, 3.006, 22.705], [4.498, 8.446, 18.666], [6.734, 2.297, 20.746], [8.441, 5.86, 24.718], [5.324, 6.755, 20.383], [1.067, 4.608, 21.089], [5.138, 4.137, 21.072], [0.066, 10.031, 18.921], [10.192, 8.264, 22.705], [6.693, 8.262, 22.701], [6.891, 8.229, 20.491], [10.194, 7.011, 24.29], [4.943, 5.859, 24.707], [2.804, 9.866, 20.034], [10.194, 3.014, 22.704], [8.198, 4.1, 21.135], [3.194, 7.005, 24.28], [3.193, 8.258, 22.696], [10.195, 1.757, 24.285], [6.695, 0.289, 22.894], [6.694, 1.755, 24.289], [3.395, 3.014, 20.3], [8.784, 1.65, 20.621], [8.444, 0.607, 24.711], [1.443, 9.672, 23.183], [3.194, 1.755, 24.29], [10.403, 6.315, 20.38], [9.801, 4.668, 19.198], [8.443, 8.302, 24.657], [3.468, 8.003, 20.486], [4.942, 8.3, 24.654], [8.445, 3.049, 24.659], [4.943, 4.417, 23.186], [6.694, 5.537, 22.895], [8.444, 4.424, 23.189], [6.648, 3.402, 19.082], [3.578, 1.621, 18.671], [8.182, 6.656, 20.56], [1.445, 8.301, 24.656], [4.944, 9.671, 23.183], [2.251, 9.945, 17.14], [8.705, 10.491, 19.417], [1.445, 5.86, 24.713], [8.351, 9.489, 21.118], [6.688, 3.01, 22.708], [4.308, 5.181, 16.049], [9.46, 2.507, 15.403], [6.77, 5.915, 18.16], [9.742, 10.119, 16.297], [0.901, 8.369, 14.866], [2.268, 4.772, 17.052], [3.997, 9.48, 15.911], [1.436, 3.972, 14.941], [0.114, 5.187, 16.627], [6.541, 2.033, 17.249], [8.615, 1.462, 17.85], [5.42, 0.093, 17.184], [0.855, 1.99, 17.385], [4.944, 10.018, 14.063], [7.392, 6.553, 14.394], [9.933, 1.292, 16.703], [7.488, 9.385, 16.296], [5.543, 7.842, 16.159], [8.604, 7.472, 16.288], [10.078, 4.293, 15.163], [0.61, 8.44, 16.982], [2.787, 6.894, 17.282]]}, "structure_after_r2SCAN": {"cell_angstrom": [10.5, 10.5, 30.0], "elements": "O O Si O Si Si Si O O O O Si O O O O O O O Si O Si O Si O Si Si O O Si O Si O O O O O Si O O Si O Si Si O O Si O O O O Si Si O O O Si O Si O O O O O O O O Si O Si Si O Hf O O Hf O Hf O O Hf O Hf O O O O O Hf Hf O O Hf O O O O Hf O O Hf O O O O O O O Hf Hf O O O O Hf O Hf O Hf Hf O O Hf Hf Hf O O Hf O O Hf O Hf O O O O Hf O Hf O O O O O O O O Y Y O O Y O O O O Y Ge Y O O Ge Y O", "tags": "011100011011011010010101011011011011110001000101111110110001100010011101221111111222212112211211212112111122122121222221122211212222211122112121111111111111111111111", "positions_angstrom": [[1.367, 3.552, 9.313], [0.039, 2.371, 11.262], [6.945, 4.833, 9.806], [7.443, 2.678, 13.15], [2.68, 0.043, 7.518], [1.785, 3.06, 7.817], [7.221, 2.867, 6.202], [5.286, 7.558, 12.985], [8.931, 9.617, 11.23], [1.906, 1.447, 7.75], [6.282, 9.525, 11.694], [3.876, 7.251, 12.224], [5.672, 4.278, 8.905], [2.712, 7.515, 13.283], [7.235, 8.803, 14.027], [3.459, 10.0, 8.864], [3.678, 3.375, 14.027], [0.466, 3.497, 6.892], [2.461, 7.602, 8.844], [2.133, 3.281, 13.569], [6.526, 1.433, 5.801], [1.095, 7.636, 13.434], [8.234, 2.994, 7.554], [7.469, 10.146, 10.813], [9.153, 5.465, 6.824], [5.247, 4.853, 12.005], [6.968, 2.657, 11.602], [6.089, 9.77, 7.035], [7.238, 1.223, 10.98], [5.876, 9.106, 13.202], [8.081, 5.749, 9.142], [0.015, 9.329, 11.141], [2.016, 3.816, 12.03], [5.876, 3.805, 6.415], [1.462, 1.805, 13.523], [0.431, 8.038, 11.997], [6.232, 5.668, 11.01], [0.871, 3.706, 10.854], [10.291, 7.312, 8.137], [7.688, 7.738, 7.612], [4.943, 3.433, 7.726], [9.418, 0.994, 13.274], [8.811, 6.591, 7.945], [9.366, 3.856, 6.672], [3.839, 0.305, 6.37], [3.73, 8.273, 10.987], [5.399, 0.698, 6.767], [10.491, 5.074, 11.006], [8.507, 6.296, 12.536], [5.653, 5.016, 13.614], [3.862, 5.672, 11.828], [9.856, 5.478, 12.459], [8.323, 1.789, 14.159], [5.242, 8.067, 8.825], [7.739, 3.647, 10.578], [9.743, 4.06, 13.282], [3.756, 8.474, 9.396], [8.5, 3.417, 5.282], [6.584, 8.789, 8.202], [7.444, 0.979, 15.214], [0.438, 6.146, 13.536], [1.533, 9.385, 7.222], [3.312, 3.668, 7.515], [7.314, 9.8, 9.251], [5.425, 3.266, 11.664], [0.505, 9.265, 9.614], [5.182, 1.82, 7.957], [0.298, 1.338, 12.492], [7.478, 8.988, 18.492], [4.842, 4.189, 14.831], [1.046, 8.33, 8.4], [0.86, 10.501, 11.835], [8.337, 9.757, 22.958], [4.839, 0.692, 24.485], [4.727, 1.66, 20.625], [1.654, 0.723, 18.542], [1.553, 7.32, 20.28], [4.771, 6.744, 17.502], [6.587, 0.768, 19.23], [5.045, 9.382, 20.801], [10.064, 3.24, 20.296], [10.084, 5.625, 22.676], [1.332, 4.506, 22.962], [3.087, 0.369, 22.673], [3.085, 5.616, 22.667], [10.064, 7.179, 18.389], [10.087, 0.374, 22.665], [5.851, 3.243, 15.55], [8.77, 5.974, 17.302], [6.587, 7.092, 24.058], [1.335, 0.691, 24.486], [3.278, 4.491, 18.703], [4.665, 0.112, 19.049], [1.332, 3.133, 24.436], [1.345, 2.237, 20.017], [8.366, 4.997, 15.475], [4.832, 3.134, 24.44], [6.598, 5.226, 19.885], [3.084, 3.09, 22.48], [4.312, 8.594, 18.394], [6.662, 2.321, 20.566], [8.334, 5.944, 24.492], [5.206, 6.818, 19.885], [0.927, 4.704, 20.864], [5.029, 4.255, 20.863], [-0.004, 10.118, 18.8], [10.085, 8.347, 22.479], [6.586, 8.346, 22.475], [6.812, 8.298, 20.278], [10.086, 7.095, 24.064], [4.836, 5.943, 24.481], [2.693, 9.96, 19.869], [10.087, 3.098, 22.478], [8.106, 4.149, 20.919], [3.087, 7.089, 24.055], [3.086, 8.342, 22.471], [10.087, 1.841, 24.06], [6.588, 0.373, 22.668], [6.587, 1.839, 24.063], [3.33, 3.096, 20.092], [8.702, 1.691, 20.459], [8.337, 0.691, 24.486], [1.336, 9.756, 22.957], [3.086, 1.839, 24.064], [10.293, 6.399, 20.211], [9.654, 4.746, 18.991], [8.335, 8.386, 24.432], [3.338, 8.106, 20.247], [4.835, 8.384, 24.429], [8.338, 3.133, 24.434], [4.835, 4.501, 22.961], [6.587, 5.62, 22.67], [8.336, 4.508, 22.964], [6.532, 3.418, 18.91], [3.497, 1.712, 18.479], [8.061, 6.713, 20.38], [1.338, 8.385, 24.43], [4.837, 9.755, 22.957], [2.124, 10.031, 17.005], [8.626, 10.563, 19.218], [1.338, 5.944, 24.487], [8.25, 9.558, 20.906], [6.581, 3.094, 22.483], [4.244, 5.227, 15.925], [9.388, 2.578, 15.272], [6.749, 5.889, 17.932], [9.614, 10.215, 16.211], [0.918, 8.474, 14.753], [2.21, 4.912, 16.881], [3.839, 9.326, 15.876], [1.388, 4.0, 14.838], [0.073, 5.274, 16.464], [6.443, 2.048, 17.096], [8.557, 1.623, 17.751], [5.31, 0.124, 17.015], [0.765, 2.09, 17.244], [4.798, 9.93, 14.025], [7.326, 6.602, 14.256], [9.838, 1.392, 16.58], [7.347, 9.4, 16.146], [5.559, 7.81, 16.094], [8.565, 7.547, 16.119], [10.042, 4.364, 15.009], [0.471, 8.548, 16.848], [2.759, 7.021, 17.06]]}, "run_times": ["melt and quench of 2 cells with the learned potential PET-MAD, 64 runs (165 atoms): 2,286 to 6,324 s each on 4 vCPUs (AMD EPYC, Intel Xeon).", "r²SCAN relaxation, 128 runs (165 atoms): 93 to 1,275 s each on 16 vCPUs (AMD EPYC, Intel Xeon).", "HSE06 single point, 4 runs (165 atoms): 415 to 929 s each on 16 vCPUs (AMD EPYC, Intel Xeon)."]}